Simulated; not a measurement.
{"formula": "Hg4OF6", "space_group": "P6_3mc", "property": "lattice thermal conductivity", "of": {"temperature_K": 300}, "method": {"name": "the phonons' Boltzmann equation with three-phonon, four-phonon and isotope scattering, and wave-like tunnelling between branches, on forces from r²SCAN", "program": "The DFT code, phono3py 4.13 and FourPhonon 1.3, with our own scripts for the force constants", "known_error": "In our tests near 300 K, some in PBEsol, crystals that were too anharmonic for this method or had imaginary modes came out at 0.3 to 4 times the measured value."}, "notes": ["An element's sites are numbered in the order in which the structure lists them.", "Wavevectors q are in the reciprocal axes of the conventional cell.", "The values leave out spin–orbit coupling.", "The remaining notes are on the crystal's structure and ground state.", "With spin–orbit coupling a gap in r²SCAN is usually too narrow, so it needn't be nearer the real one than the gap without."], "caution": "Some of these results are doubtful; see the notes after them.", "structure": {"cell": {"a": 7.768, "c": 6.041}, "sites": [["Hg", "2b", "1/3", "2/3", 0], ["Hg", "6c", 0.1823, 0.8177, 0.474], ["O", "2b", "1/3", "2/3", 0.349], ["F", "6c", 0.1269, 0.8731, 0.0764], ["F", "6c", 0.4613, 0.5387, 0.7495]], "relaxed_in": "r²SCAN", "starting_structure": "a measured one from the Crystallography Open Database"}, "values": {"conductivity_W_per_m_K": null}, "ground_state": {"method": "r²SCAN", "program": "dft", "energy_above_hull_meV_per_atom": 0, "magnetic_order": "none"}, "notes_on_the_results": {"notes": ["The conductivity isn't settled, since at 300 K the calculated widths of its phonons are on average 11.8% of their frequencies, and we trust this perturbation theory only up to 8%. The fitted force constants give no imaginary phonon.", "The solution itself came to 0.82 W/(m K), as a mean over directions. That and the figures below may be far off, and count as no values. In our tests, crystals that were too anharmonic mostly came out at 0.4 to 0.9 times their measured conductivities, but CuI at 4 times. The force constants were fitted to the forces in 64 randomly displaced supercells, with Born charges found by perturbation theory with r²SCAN.", "By direction, the solution came to 0.82 W/(m K) in the plane of a and b, and 0.81 along c.", "The heat capacity is 2.64 MJ/(m³ K). In displacements as large as classical thermal motion's, the cubic forces are 26% of the harmonic ones. The strongest bonds set that figure, which says little of a loosely held atom. Over all the modes, most of which carry little heat, the phonons' widths are on average 11.8% of their frequencies. Four-phonon collisions make 29% of the scattering of those that carry the heat.", "Half of the heat is carried by phonons below 25 cm⁻¹, and nine tenths below 91, in a spectrum that reaches 519 and whose widest gap runs from 411 to 454. Half is carried by free paths of over 12 nm, in modes that hold 0.44% of the heat capacity. Half is carried by phonons that are faster than 1.2 km/s, and half by those that live longer than 6.4 ps. These medians follow whichever modes still carry the heat, so more scattering can raise them.", "By frequency, in steps of 20 cm⁻¹ from zero, the shares of the heat are 38, 35, 10, 6, 2, 1, 1, 1 and 1%, with 5% above 180. By branch, counted from the lowest at each wavevector, the first 6 carry 23, 31, 7, 11, 2 and 2%, and the other 60 together 24%.", "These are the 8 modes with the largest shares of the heat on this mesh of 343 wavevectors, each with its number of equivalent wavevectors, its frequency, speed and lifetime, and their joint share: branch 2 at q = (1/7, 0, 1/7), ×12, 16 cm⁻¹, 1.5 km/s, 20 ps, 7.6%; branch 1 at q = (1/7, 0, 0), ×6, 9 cm⁻¹, 1.3 km/s, 52 ps, 7.3%; branch 3 at q = (1/7, 0, 0), ×6, 25 cm⁻¹, 3.3 km/s, 6.3 ps, 5.9%; branch 4 at q = (0, 0, 1/7), ×2, 27 cm⁻¹, 3.4 km/s, 13 ps, 5.5%; branch 2 at q = (1/7, 0, 0), ×6, 9 cm⁻¹, 1.2 km/s, 36 ps, 4.9%; branch 1 at q = (1/7, 0, 1/7), ×12, 13 cm⁻¹, 1.2 km/s, 20 ps, 4.6%; branch 4 at q = (1/7, 0, 1/7), ×12, 35 cm⁻¹, 2.6 km/s, 3.4 ps, 3.9%; branch 2 at q = (2/7, 0, 1/7), ×12, 23 cm⁻¹, 1.4 km/s, 12 ps, 2.8%. The modes nearest Γ also stand for the longer waves that the mesh misses, so their shares, and those of the lowest frequencies, depend on the mesh. The four-phonon rates are sampled at random, so the lifetime and share of a mode that is scattered mostly that way can be far off.", "It would be 26% higher without four-phonon scattering, the same with one isotope of each element, and the same by relaxation times, which treat every collision as resisting the flow. Tunnelling between modes gives 47% of it, or 0.38 W/(m K), which is left out of the shares of the heat above. Our own correction for the longest sound waves, which phono3py's mesh samples poorly, gives 10% of the conductivity. In grains of 100 nm, whose walls scatter every phonon, it is 0.74 W/(m K), or 90% as much. That includes 0.38 W/(m K) of tunnelling, which was calculated again with the walls' scattering added to the modes' widths. Of the heat in those grains, tunnelling aside, half is carried below 27 cm⁻¹ and nine tenths below 111, and the lowest three branches carry 57%. With tunnelling, the conductivity within such a grain is 0.75 W/(m K) along a, 0.75 along b and 0.72 along c. Tunnelling isn't calculated again for the mean values without four-phonon scattering and with one isotope of each element, but is held at 0.38 W/(m K).", "By the fitted force constants, the lowest optical mode at Γ is 25 cm⁻¹, moving the atoms mostly perpendicular to c, with 96% of its kinetic energy on Hg (96% on Hg2); and the lowest mode of the waves that double the cell, at M, is 24 cm⁻¹, moving the atoms mostly perpendicular to c, with 90% of its kinetic energy on Hg (71% on Hg2 and 20% on Hg1). Under 40 cm⁻¹ the fit can be off by tens of cm⁻¹, and can hide a weak instability. A mode can be low because its atoms are heavy, so these shares needn't show which atom is held most loosely.", "At 300 K its phonons are strongly damped. Heat then also shifts their frequencies, which is left out, and can change the value by a third or more.", "A separate calculation of its harmonic spectrum, by frozen waves, found no imaginary mode at its own wavevectors.", "The remaining notes are on the crystal's structure and ground state.", "At its size, the gap in r²SCAN is typically 20 to 40% too narrow, by our tests, and can be under half the real one."]}, "run_times": {"this_property": ["Drawing of randomly displaced supercells: 2 s on 4 vCPUs (Intel Xeon).", "r²SCAN single point, 68 runs: from 13 s (66 atoms, 12 k-points) to 2.4 min (110 atoms, 9 k-points) on 16 vCPUs, summing to 59 min.", "r²SCAN DFPT permittivity and Born charges with their ground state (22 atoms, 150 k-points, further k-points of its own for the field's response): 3.7 min on 16 vCPUs (Intel Xeon).", "phono3py and FourPhonon, phonon Boltzmann transport with three-phonon scattering and randomly sampled four-phonon processes, after a fit of force constants to given forces (22 atoms, 343 three-phonon q-points): 2.7 min on 16 vCPUs (Intel Xeon).", "Together these used 17 vCPU-hours."]}}